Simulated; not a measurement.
{"series": "Responses to fields and strains: GaN with n Gd on cation sites, in a cell of 48 formula units, as a film at -1% strain", "what_changes": "the number n", "about": "These values are gathered from the members' own records, and the series may have further members that aren't given here. A pair of members is compared in the methods that have both. The methods disagree on it if two put it in opposite orders, each by more than any stated margin, and it's otherwise too close to tell if one is within that margin. Signs are counted likewise. A percentage is null where the mean size is within the margin. Agreement between methods doesn't show that they're right.", "quantities": [{"quantity": "the wurtzite phase's static permittivity along c", "methods_and_checks": ["DFT, for one domain at 0 K, from structures that the learned potential PET-MAD proposed. Each functional has its own relaxations. Against measurements, the static permittivity of stress-free cells in r²SCAN+rVV10 had errors of +0 to +1% (2 values) in GaN."], "members": [{"member": "n = 0 (Ga48N48)", "r²SCAN+rVV10": 10.42, "r²SCAN": 10.52, "PBEsol": 11.04, "LDA": 10.57}, {"member": "n = 4 (Ga44Gd4N48)", "r²SCAN+rVV10": 11.4, "r²SCAN": 11.5, "PBEsol": 12.05, "LDA": 11.58}, {"member": "n = 8 (Ga40Gd8N48)", "r²SCAN+rVV10": 12.33, "r²SCAN": 12.44, "PBEsol": 13.01, "LDA": 12.56}, {"member": "n = 16 (Ga32Gd16N48)", "r²SCAN+rVV10": 14.3, "r²SCAN": 14.43, "PBEsol": 15.03, "LDA": 14.59}], "agreement": {"margin": 0.05, "all methods": {"on_each_member's_sign": {"agree": 4, "disagree": 0}, "on_each_pair's_order": {"agree": 6, "disagree": 0}}, "r²SCAN against r²SCAN+rVV10": {"on_each_member's_sign": {"agree": 4, "disagree": 0}, "on_each_pair's_order": {"agree": 6, "disagree": 0}, "mean_difference": 0.11, "mean_absolute_difference_as_percent_of_the_mean_size": 0.9, "mean_absolute_difference_in_changes_between_members_as_percent_of_their_mean_size": 0.8}, "PBEsol against r²SCAN+rVV10": {"on_each_member's_sign": {"agree": 4, "disagree": 0}, "on_each_pair's_order": {"agree": 6, "disagree": 0}, "mean_difference": 0.67, "mean_absolute_difference_as_percent_of_the_mean_size": 5.5, "mean_absolute_difference_in_changes_between_members_as_percent_of_their_mean_size": 2.9}, "LDA against r²SCAN+rVV10": {"on_each_member's_sign": {"agree": 4, "disagree": 0}, "on_each_pair's_order": {"agree": 6, "disagree": 0}, "mean_difference": 0.212, "mean_absolute_difference_as_percent_of_the_mean_size": 1.8, "mean_absolute_difference_in_changes_between_members_as_percent_of_their_mean_size": 3.7}}}, {"quantity": "the wurtzite phase's e33, in C/m²", "methods_and_checks": ["DFT, for one domain at 0 K, from structures that the learned potential PET-MAD proposed. Each functional has its own relaxations. This quantity wasn't checked against measurements in GaN."], "members": [{"member": "n = 0 (Ga48N48)", "r²SCAN+rVV10": 0.69, "r²SCAN": 0.62, "PBEsol": 0.65, "LDA": 0.71}, {"member": "n = 4 (Ga44Gd4N48)", "r²SCAN+rVV10": 0.88, "r²SCAN": 0.81, "PBEsol": 0.85, "LDA": 0.92}, {"member": "n = 8 (Ga40Gd8N48)", "r²SCAN+rVV10": 0.99, "r²SCAN": 0.92, "PBEsol": 0.97, "LDA": 1.04}, {"member": "n = 16 (Ga32Gd16N48)", "r²SCAN+rVV10": 1.32, "r²SCAN": 1.25, "PBEsol": 1.33, "LDA": 1.39}], "agreement": {"margin": 0.015, "all methods": {"on_each_member's_sign": {"agree": 4, "disagree": 0}, "on_each_pair's_order": {"agree": 6, "disagree": 0}}, "r²SCAN against r²SCAN+rVV10": {"on_each_member's_sign": {"agree": 4, "disagree": 0}, "on_each_pair's_order": {"agree": 6, "disagree": 0}, "mean_difference": -0.07, "mean_absolute_difference_as_percent_of_the_mean_size": 7.2, "mean_absolute_difference_in_changes_between_members_as_percent_of_their_mean_size": 0.0}, "PBEsol against r²SCAN+rVV10": {"on_each_member's_sign": {"agree": 4, "disagree": 0}, "on_each_pair's_order": {"agree": 6, "disagree": 0}, "mean_difference": -0.02, "mean_absolute_difference_as_percent_of_the_mean_size": 2.6, "mean_absolute_difference_in_changes_between_members_as_percent_of_their_mean_size": 8.0}, "LDA against r²SCAN+rVV10": {"on_each_member's_sign": {"agree": 4, "disagree": 0}, "on_each_pair's_order": {"agree": 6, "disagree": 0}, "mean_difference": 0.045, "mean_absolute_difference_as_percent_of_the_mean_size": 4.6, "mean_absolute_difference_in_changes_between_members_as_percent_of_their_mean_size": 8.0}}}, {"quantity": "the wurtzite phase's d33 with its plane clamped, in pm/V", "methods_and_checks": ["DFT, for one domain at 0 K, from structures that the learned potential PET-MAD proposed. Each functional has its own relaxations. This quantity wasn't checked against measurements in GaN."], "members": [{"member": "n = 0 (Ga48N48)", "r²SCAN+rVV10": 1.62, "r²SCAN": 1.48, "PBEsol": 1.61, "LDA": 1.65}, {"member": "n = 4 (Ga44Gd4N48)", "r²SCAN+rVV10": 2.49, "r²SCAN": 2.33, "PBEsol": 2.55, "LDA": 2.59}, {"member": "n = 8 (Ga40Gd8N48)", "r²SCAN+rVV10": 3.24, "r²SCAN": 3.06, "PBEsol": 3.38, "LDA": 3.39}, {"member": "n = 16 (Ga32Gd16N48)", "r²SCAN+rVV10": 5.57, "r²SCAN": 5.33, "PBEsol": 5.98, "LDA": 5.89}], "agreement": {"margin": 0.05, "all methods": {"on_each_member's_sign": {"agree": 4, "disagree": 0}, "on_each_pair's_order": {"agree": 6, "disagree": 0}}, "r²SCAN against r²SCAN+rVV10": {"on_each_member's_sign": {"agree": 4, "disagree": 0}, "on_each_pair's_order": {"agree": 6, "disagree": 0}, "mean_difference": -0.18, "mean_absolute_difference_as_percent_of_the_mean_size": 5.6, "mean_absolute_difference_in_changes_between_members_as_percent_of_their_mean_size": 2.5}, "PBEsol against r²SCAN+rVV10": {"on_each_member's_sign": {"agree": 4, "disagree": 0}, "on_each_pair's_order": {"agree": 6, "disagree": 0}, "mean_difference": 0.15, "mean_absolute_difference_as_percent_of_the_mean_size": 4.8, "mean_absolute_difference_in_changes_between_members_as_percent_of_their_mean_size": 10.6}, "LDA against r²SCAN+rVV10": {"on_each_member's_sign": {"agree": 4, "disagree": 0}, "on_each_pair's_order": {"agree": 6, "disagree": 0}, "mean_difference": 0.15, "mean_absolute_difference_as_percent_of_the_mean_size": 4.6, "mean_absolute_difference_in_changes_between_members_as_percent_of_their_mean_size": 7.3}}}, {"quantity": "the wurtzite phase's thickness coupling kt², in %", "methods_and_checks": ["DFT, for one domain at 0 K, from structures that the learned potential PET-MAD proposed. Each functional has its own relaxations. This quantity wasn't checked against measurements in GaN."], "members": [{"member": "n = 0 (Ga48N48)", "r²SCAN+rVV10": 1.2, "r²SCAN": 1.0, "PBEsol": 1.0, "LDA": 1.2}, {"member": "n = 4 (Ga44Gd4N48)", "r²SCAN+rVV10": 2.1, "r²SCAN": 1.8, "PBEsol": 2.0, "LDA": 2.3}, {"member": "n = 8 (Ga40Gd8N48)", "r²SCAN+rVV10": 2.8, "r²SCAN": 2.5, "PBEsol": 2.8, "LDA": 3.1}, {"member": "n = 16 (Ga32Gd16N48)", "r²SCAN+rVV10": 5.5, "r²SCAN": 4.9, "PBEsol": 5.7, "LDA": 6.0}], "agreement": {"margin": 0.15, "all methods": {"on_each_member's_sign": {"agree": 4, "disagree": 0}, "on_each_pair's_order": {"agree": 6, "disagree": 0}}, "r²SCAN against r²SCAN+rVV10": {"on_each_member's_sign": {"agree": 4, "disagree": 0}, "on_each_pair's_order": {"agree": 6, "disagree": 0}, "mean_difference": -0.35, "mean_absolute_difference_as_percent_of_the_mean_size": 12.1, "mean_absolute_difference_in_changes_between_members_as_percent_of_their_mean_size": 8.8}, "PBEsol against r²SCAN+rVV10": {"on_each_member's_sign": {"agree": 4, "disagree": 0}, "on_each_pair's_order": {"agree": 6, "disagree": 0}, "mean_difference": -0.025, "mean_absolute_difference_as_percent_of_the_mean_size": 4.3, "mean_absolute_difference_in_changes_between_members_as_percent_of_their_mean_size": 9.6}, "LDA against r²SCAN+rVV10": {"on_each_member's_sign": {"agree": 4, "disagree": 0}, "on_each_pair's_order": {"agree": 6, "disagree": 0}, "mean_difference": 0.25, "mean_absolute_difference_as_percent_of_the_mean_size": 8.6, "mean_absolute_difference_in_changes_between_members_as_percent_of_their_mean_size": 11.8}}}, {"quantity": "the wurtzite phase's C33, in GPa", "methods_and_checks": ["DFT, for one domain at 0 K, from structures that the learned potential PET-MAD proposed. Each functional has its own relaxations. Against measurements, the stiffness of stress-free cells in r²SCAN+rVV10 had errors of −2 to +5% (5 values) in GaN."], "members": [{"member": "n = 0 (Ga48N48)", "r²SCAN+rVV10": 426.0, "r²SCAN": 421.0, "PBEsol": 403.0, "LDA": 431.0}, {"member": "n = 4 (Ga44Gd4N48)", "r²SCAN+rVV10": 353.0, "r²SCAN": 349.0, "PBEsol": 332.0, "LDA": 355.0}, {"member": "n = 8 (Ga40Gd8N48)", "r²SCAN+rVV10": 304.0, "r²SCAN": 301.0, "PBEsol": 287.0, "LDA": 306.0}, {"member": "n = 16 (Ga32Gd16N48)", "r²SCAN+rVV10": 236.0, "r²SCAN": 234.0, "PBEsol": 223.0, "LDA": 237.0}], "agreement": {"margin": 1.5, "all methods": {"on_each_member's_sign": {"agree": 4, "disagree": 0}, "on_each_pair's_order": {"agree": 6, "disagree": 0}}, "r²SCAN against r²SCAN+rVV10": {"on_each_member's_sign": {"agree": 4, "disagree": 0}, "on_each_pair's_order": {"agree": 6, "disagree": 0}, "mean_difference": -3.5, "mean_absolute_difference_as_percent_of_the_mean_size": 1.1, "mean_absolute_difference_in_changes_between_members_as_percent_of_their_mean_size": 1.6}, "PBEsol against r²SCAN+rVV10": {"on_each_member's_sign": {"agree": 4, "disagree": 0}, "on_each_pair's_order": {"agree": 6, "disagree": 0}, "mean_difference": -18.5, "mean_absolute_difference_as_percent_of_the_mean_size": 5.6, "mean_absolute_difference_in_changes_between_members_as_percent_of_their_mean_size": 5.5}, "LDA against r²SCAN+rVV10": {"on_each_member's_sign": {"agree": 4, "disagree": 0}, "on_each_pair's_order": {"agree": 6, "disagree": 0}, "mean_difference": 2.5, "mean_absolute_difference_as_percent_of_the_mean_size": 0.8, "mean_absolute_difference_in_changes_between_members_as_percent_of_their_mean_size": 1.9}}}]}